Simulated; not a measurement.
{"formula": "GeVSe4", "space_group": "P2/m", "property": "magnetic ordering temperature, exchange couplings and magnons", "method": {"name": "r²SCAN linear response, with a classical Monte Carlo", "program": "The DFT code and UppASD 6.0.2"}, "notes": ["The spins are turned slightly, with all the electrons free to relax, and the energy is mapped on E = −Σ J e·e over pairs of unit vectors, so a positive J favours parallel spins.", "The Curie–Weiss temperature is much rougher than an ordering temperature, and can have the wrong sign where couplings compete.", "A coupling's neighbours are the number of such pairs that an atom of its first site has, on average.", "An element's sites are numbered as they come in the structure.", "The remaining notes are on the crystal's structure and ground state.", "Without a U, r²SCAN+rVV10 can turn an insulating sulfide or selenide with moments into a metal, as r²SCAN did GaV₄S₈ in our tests, though most such metals had no gap in HSE06 either.", "r²SCAN+rVV10 can give a metal moments that are too large, or that the real one lacks, and can choose the wrong order."], "caution": "Some of these results are doubtful; see the notes after them.", "structure": {"cell": {"a": 6.382, "b": 3.404, "c": 6.493, "beta": 109.28}, "sites": [["Ge", "1a", 0, 0, 0], ["V", "1e", 0.5, 0.5, 0], ["Se", "2m", 0.2511, 0, 0.7576], ["Se", "2n", 0.2631, 0.5, 0.2434]], "relaxed_in": "r²SCAN+rVV10", "starting_structure": "a calculated one from the Alexandria database"}, "values": {"neel_temperature_K": 221, "mean_field_temperature_K": 283, "curie_weiss_temperature_K": 158, "model_keeps_the_order": true, "magnon_bandwidth_meV": 181, "fastest_magnon_speed_km_per_s": 55, "slowest_magnon_speed_km_per_s": 17, "mean_spins_with_what_they_induce_μB": {"V": 1.06}, "chief_couplings": [{"pair": "V–V", "distance_Å": 3.4, "neighbours": 2, "spins": "parallel", "J_meV": 13.1}, {"pair": "V–V", "distance_Å": 6.38, "neighbours": 2, "spins": "opposed", "J_meV": 3.8}, {"pair": "V–V", "distance_Å": 6.81, "neighbours": 2, "spins": "parallel", "J_meV": 5.4}, {"pair": "V–V", "distance_Å": 7.23, "neighbours": 4, "spins": "opposed", "J_meV": -5.7}, {"pair": "V–V", "distance_Å": 7.33, "neighbours": 4, "spins": "parallel", "J_meV": 0.9}, {"pair": "V–V", "distance_Å": 10.21, "neighbours": 2, "spins": "parallel", "J_meV": 3.0}, {"pair": "V–V", "distance_Å": 13.21, "neighbours": 4, "spins": "parallel", "J_meV": 1.2}]}, "ground_state": {"method": "r²SCAN+rVV10", "program": "dft", "energy_above_hull_meV_per_atom": 96, "magnetic_order": "antiferromagnetic"}, "notes_on_the_results": {"notes": ["In this calculation it is a metal. The moment on Se1 (0.11 μB) counts as induced, and not as a spin. Induced moments are by Hirshfeld's partitioning.", "All of one atom's couplings add up to: V +73.1 meV. In such a sum each counts as positive where it favours this order. The model fades them out between 12 and 24 Å, and each sum is of the faded ones, though the chief couplings are given whole. In the model, parallel spins lie 16 meV per spin above this order, with the structure held.", "In the model this order is stable against every small turn, so no spiral, canting or other order lies lower.", "Moments this small change their size as they turn, which the model leaves out, so the temperatures may be wrong by a factor of two or more.", "The magnons are from linear spin-wave theory without anisotropy. The higher magnons would be broadened by the electrons' spin flips. The model holds these small moments at a fixed size, so its magnons may be far off.", "The response is on a k-mesh of 384 points, with a smearing of 0.1 eV.", "A metal's distant couplings converge slowly. In our test on 142 metals of up to 16 atoms, by the force theorem, a k-mesh 1.5 times as fine, with the couplings faded out by 36 Å, changed the mean-field temperature by a median 1%. It changed those stiffnesses and magnon speeds that we would give as values by a median 3%, and one in ten by over 14%, and it reversed the order's stability against small turns in 9 of the metals."]}, "run_times": {"this_property": ["r²SCAN single point (12 atoms, 70 k-points, spin-polarised, light settings): 20 s on 4 vCPUs (Intel Xeon).", "r²SCAN single point with exchange couplings (12 atoms, 384 k-points, spin-polarised): 3.4 min on 16 vCPUs (Intel Xeon).", "UppASD, classical Heisenberg Monte Carlo temperature scan with the model's ground state and spin waves (2 spins and 432 couplings per cell, supercells of some thousands of spins): 3.4 min on 2 vCPUs (AMD EPYC).", "Together these used 63 vCPU-minutes."]}}